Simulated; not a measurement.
{"formula": "Cs2SiH5F", "space_group": "I4mm", "property": "spin–orbit splittings at the band edges", "method": {"name": "r²SCAN with spin–orbit coupling", "program": "dft", "known_error": "In our tests on 11 semiconductors with no atom heavier than tellurium, r²SCAN's split-off energies were typically 5% under the measured ones (in Carrier and Wei, arXiv:cond-mat/0403409), while its gaps are usually too narrow, and its spin splittings have had only one test against measurement (Sakano et al., arXiv:1205.3005)."}, "notes": ["The bands, and so the gap, were made self-consistent with spin–orbit coupling, with no atom moved.", "Coordinates of k are in the reciprocal axes of the conventional cell.", "The remaining notes are on the crystal's structure and ground state.", "The gap in r²SCAN is typically 20 to 30% too narrow, by our tests."], "structure": {"cell": {"a": 6.086, "c": 8.633}, "sites": [["Cs", "4b", 0, 0.5, 0], ["Si", "2a", 0, 0, 0.2408], ["H", "2a", 0, 0, 0.0573], ["H", "8c", 0.1847, 0.1847, 0.243], ["F", "2a", 0, 0, 0.4472]], "relaxed_in": "r²SCAN", "starting_structure": "a calculated one from the Alexandria database"}, "values": {"r²SCAN_gap_without_the_coupling_eV": 3.4, "r²SCAN_gap_with_the_coupling_eV": 3.4, "valence_top_at": "zone-boundary point k = (0, 0, 1)", "conduction_bottom_at": "Γ", "valence_spin_splitting_meV": 0, "valence_spin_splitting_coefficient_α_eV_Å": "under 0.05", "conduction_spin_splitting_meV": 0, "conduction_spin_splitting_coefficient_α_eV_Å": "under 0.05"}, "ground_state": {"method": "r²SCAN", "program": "dft", "energy_above_hull_meV_per_atom": 0, "magnetic_order": "none"}, "notes_on_the_results": {"notes": ["Without the coupling, neither edge is a threefold level that lies clear of the other bands, so no split-off energy is given.", "Spins at the valence edge: the band's two branches lie within 1 meV of each other. Near the zone-boundary point k = (0, 0, 1) they have no splitting that is linear in k, or one with a coefficient under 0.05 eV Å.", "Spins at the conduction edge: the band's two branches lie within 1 meV of each other. Near Γ they have no splitting that is linear in k, or one with a coefficient under 0.05 eV Å. The fit gives about 0.028, which is too small to be resolved here."]}, "run_times": {"this_property": ["r²SCAN+SOC single point with band energies (9 atoms, 75 k-points, with a search for the band edges over many further k-points): 9 s on 16 vCPUs (AMD EPYC)."]}}